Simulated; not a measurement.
{"formula": "SrYBi2", "space_group": "R-3m", "property": "optical response and colour of a metal", "method": {"name": "r²SCAN+rVV10", "program": "dft", "known_error": "In our tests on 21 metals, its reflectance near 633 nm missed the measured one by 4 percentage points in the median, but by 19 to 28 in copper, TiN and AuAl₂, and in an earlier test by 38 in VN."}, "notes": ["The spectrum is that of independent particles, without local fields or spin–orbit coupling. The free electrons' damping isn't calculated, but taken as 0.1 eV. The transitions between bands are smeared by 0.1 eV, and their lifetimes, which would smooth peaks and dips, are left out.", "A reflectance is a flat surface's at normal incidence, and the colour is that of its mirror reflection in daylight. They and ε are means over polarisations. The film is free-standing and has that mean ε, and the sunlight is AM1.5G. The sphere is far smaller than the wavelength, and a value for a range is a mean over photon energy. The dip is the lowest clear local minimum from 390 to 750 nm, and its place is only rough.", "The lowest plasmon is taken as the first energy at which ε₁ rises through zero with an ε₂ under 2, or under 5 if that zero is sharp. The strongest peak of energy loss can lie far higher. Over 8 eV ε₁ often grazes zero, so the plasmon can be many eV wide, and another zero could have counted. Its energy hasn't been tested against measurement."], "structure": {"cell": {"a": 4.545, "c": 23.364}, "sites": [["Sr", "3a", 0, 0, 0], ["Y", "3b", 0, 0, 0.5], ["Bi", "6c", 0, 0, 0.2419]], "relaxed_in": "r²SCAN+rVV10", "starting_structure": "a calculated one from the Alexandria database"}, "values": {"unscreened_plasma_energy_of_free_electrons_eV": 3.16, "least_unscreened_plasma_energy_over_polarisations_eV": 2.45, "polarisation_of_plasmon_and_onset": "across c", "lowest_plasmon_eV": 12.53, "interband_onset_eV": null, "reflectance_percent": {"450 nm": 24, "550 nm": 31, "633 nm": 34, "650 nm": 35}, "permittivity_at_633_nm": {"ε1": 2.1, "ε2": 8.1}, "dip_in_reflectance": {"wavelength_nm": 400, "reflectance_percent": 23}, "interband_ε2": {"0.5 eV": 8.6, "0.75 eV": 23, "1 eV": 16, "1.25 eV": 7.9, "1.5 eV": 9.8, "2 eV": 7.8, "3 eV": 4.9, "5 eV": 9.2}, "colour_CIELAB": {"L*": 63, "a*": -2, "b*": 10, "C*": 10}, "sunlight_absorbed_by_an_opaque_piece_percent": 60, "daylight_through_a_10_nm_film_percent": 51, "width_of_hyperbolic_range_eV": 0.0, "absorption_of_a_small_sphere_in_water_um2_per_um3": {"400 to 700 nm": 20, "700 to 1350 nm": 11}, "mean_interband_ε2_from_800_to_2500_nm": 14}, "ground_state": {"method": "r²SCAN+rVV10", "program": "dft", "energy_above_hull_meV_per_atom": 94, "magnetic_order": "none"}, "notes_on_the_results": {"notes": ["The free electrons' plasma energy is 3.16 eV (3.5 across c and 2.4 along c). The plasmon is given for light polarised across c, where the crystal conducts best. That polarisation's ε₁ first rises through zero at 1.33 eV, but with an ε₂ of 8.4 that is too damped to count as a plasmon. The lowest zero that is sharp, or has little loss, is the plasmon at 12.53 eV.", "Up to 8 eV, the mean ε₂ of the transitions between bands has local peaks of 23 at 0.8 eV and 12 at 4.3 eV. For light polarised across c, the ε₂ of the transitions between bands is already over 1 at 0.3 eV, the lowest energy that is looked at, so no onset is given. A clear window, in which it stays under 1 just above the plasmon, is looked for only where the plasmon lies under 5 eV.", "At 633 nm, depending on the polarisation, it reflects 35% across c and 32% along c, a contrast of 3 points.", "Between 0.5 and 5 eV, a small sphere of it in water absorbs with its most prominent peak at 2.54 eV, where its cross-section for each volume is 25 μm² per μm³ and ε is 0.84 + 5.8i for the polarisation that absorbs most. By 5 eV that cross-section has risen further, to 53. The sphere's plasmon needs ε₁ near −3.5 and a small ε₂.", "From 0.46 eV to 1.00 eV, ε₁ is negative for one polarisation and positive for another, and that is the widest of several such stretches. But to count as hyperbolic it has to be larger in size than ε₂ in both, and no such range is 0.05 eV wide. Within that stretch it comes nearest at 0.56 eV, where ε is −13 + 18i across c and 11 + 16i along c."]}, "run_times": {"this_property": ["r²SCAN+rVV10 single point with independent-particle optics (4 atoms, 500 k-points, 74 bands, k·p interpolation between the k-points): 45 s on 4 vCPUs (AMD EPYC)."]}}